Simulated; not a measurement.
{"series": "Core levels after adsorption of the methylaluminium chlorides on amorphous Si₃N₄ with 4.3 NH₂ and 4.3 NH per nm²", "what_changes": "the number of Cl", "about": "These values are gathered from the members' own records, and the series may have further members that aren't given here. A pair of members is compared in the methods that have both. The methods disagree on it if two put it in opposite orders, each by more than any stated margin, and it's otherwise too close to tell if one is within that margin. Signs are counted likewise. A percentage is null where the mean size is within the margin. Agreement between methods doesn't show that they're right.", "quantities": [{"quantity": "Al 2p3/2 binding energy from the clean face's vacuum level, in eV", "methods_and_checks": ["Plane-wave PAW DFT in VASP 6.6.1, as the difference of total energies with and without a core hole, corrected on a surface for the hole's periodic images. Each functional takes the same structure, which r²SCAN+rVV10 in our DFT code relaxed, mostly from a learned potential's proposal. Each element's binding energies are tied to one measured line, so the functionals' agreement on their size shows little, and it's their changes between members that test them. The runs have a frozen core, and on our test molecules r²SCAN's 2p shifts of Al, Si, P and S were on average 6 to 7% larger than all-electron PySCF's, by up to 0.6 eV, and some metals' were off by as large a share or more. A small shift whose initial- and final-state parts nearly cancel can be off by a larger one. A member with unlike atoms of an element gives the sort that its note names. Unless the quantity names an element, that atom can be of another element from one member to the next, as the one that binds comes first. Outside metals each face has its own zero, its vacuum level, so a change of binding energy between faces includes that of their potentials, and spectra wouldn't show it as it stands. Members can differ in their site and coverage, and their own records have the known errors."], "members": [{"member": "AlMe3", "note": "2p3/2 of Al in AlMe3, bonded to 3 C, and to N of the surface; its sort is unchecked against measurements", "r²SCAN": 76.28, "HSE06": 76.2, "PBEsol": 76.2}, {"member": "AlMe2Cl", "note": "2p3/2 of Al in AlMe2Cl, bonded to 2 C and Cl, and to N of the surface; its sort is unchecked against measurements", "r²SCAN": 77.02, "HSE06": 76.95, "PBEsol": 76.9}, {"member": "AlCl3", "note": "2p3/2 of Al in AlCl3, bonded to 3 Cl, and to N of the surface; its sort is unchecked against measurements", "r²SCAN": 78.8, "HSE06": 78.75, "PBEsol": 78.56}], "agreement": {"margin": 0.1, "all methods": {"on_each_member's_sign": {"agree": 3, "disagree": 0}, "on_each_pair's_order": {"agree": 3, "disagree": 0}}, "HSE06 against r²SCAN": {"on_each_member's_sign": {"agree": 3, "disagree": 0}, "on_each_pair's_order": {"agree": 3, "disagree": 0}, "mean_difference": -0.0667, "mean_absolute_difference_as_percent_of_the_mean_size": 0.1, "mean_absolute_difference_in_changes_between_members_as_percent_of_their_mean_size": 1.2}, "PBEsol against r²SCAN": {"on_each_member's_sign": {"agree": 3, "disagree": 0}, "on_each_pair's_order": {"agree": 3, "disagree": 0}, "mean_difference": -0.147, "mean_absolute_difference_as_percent_of_the_mean_size": 0.2, "mean_absolute_difference_in_changes_between_members_as_percent_of_their_mean_size": 6.3}}}, {"quantity": "shift of the named atom's line from the free molecule's, in eV", "methods_and_checks": ["Plane-wave PAW DFT in VASP 6.6.1, as the difference of total energies with and without a core hole, corrected on a surface for the hole's periodic images. Each functional takes the same structure, which r²SCAN+rVV10 in our DFT code relaxed, mostly from a learned potential's proposal. Each element's binding energies are tied to one measured line, so the functionals' agreement on their size shows little, and it's their changes between members that test them. The runs have a frozen core, and on our test molecules r²SCAN's 2p shifts of Al, Si, P and S were on average 6 to 7% larger than all-electron PySCF's, by up to 0.6 eV, and some metals' were off by as large a share or more. A small shift whose initial- and final-state parts nearly cancel can be off by a larger one. A member with unlike atoms of an element gives the sort that its note names. Unless the quantity names an element, that atom can be of another element from one member to the next, as the one that binds comes first. Outside metals each face has its own zero, its vacuum level, so a change of binding energy between faces includes that of their potentials, and spectra wouldn't show it as it stands. Members can differ in their site and coverage, and their own records have the known errors."], "members": [{"member": "AlMe3", "note": "2p3/2 of Al in AlMe3, bonded to 3 C, and to N of the surface; counted from free AlMe3's Al bonded to 3 C; its sort is unchecked against measurements", "r²SCAN": -3.06, "HSE06": -3.11, "PBEsol": -3.12}, {"member": "AlMe2Cl", "note": "2p3/2 of Al in AlMe2Cl, bonded to 2 C and Cl, and to N of the surface; counted from free AlMe2Cl's Al bonded to 2 C and Cl; its sort is unchecked against measurements", "r²SCAN": -3.44, "HSE06": -3.48, "PBEsol": -3.46}, {"member": "AlCl3", "note": "2p3/2 of Al in AlCl3, bonded to 3 Cl, and to N of the surface; counted from free AlCl3's Al bonded to 3 Cl; its sort is unchecked against measurements", "r²SCAN": -3.84, "HSE06": -3.89, "PBEsol": -3.85}], "agreement": {"margin": 0.1, "all methods": {"on_each_member's_sign": {"agree": 3, "disagree": 0}, "on_each_pair's_order": {"agree": 3, "disagree": 0}}, "HSE06 against r²SCAN": {"on_each_member's_sign": {"agree": 3, "disagree": 0}, "on_each_pair's_order": {"agree": 3, "disagree": 0}, "mean_difference": -0.0467, "mean_absolute_difference_as_percent_of_the_mean_size": 1.4, "mean_absolute_difference_in_changes_between_members_as_percent_of_their_mean_size": 1.3}, "PBEsol against r²SCAN": {"on_each_member's_sign": {"agree": 3, "disagree": 0}, "on_each_pair's_order": {"agree": 3, "disagree": 0}, "mean_difference": -0.03, "mean_absolute_difference_as_percent_of_the_mean_size": 0.9, "mean_absolute_difference_in_changes_between_members_as_percent_of_their_mean_size": 6.4}}}, {"quantity": "C 1s binding energy from the clean face's vacuum level, in eV", "methods_and_checks": ["Plane-wave PAW DFT in VASP 6.6.1, as the difference of total energies with and without a core hole, corrected on a surface for the hole's periodic images. Each functional takes the same structure, which r²SCAN+rVV10 in our DFT code relaxed, mostly from a learned potential's proposal. Each element's binding energies are tied to one measured line, so the functionals' agreement on their size shows little, and it's their changes between members that test them. The runs have a frozen core, and on our test molecules r²SCAN's 2p shifts of Al, Si, P and S were on average 6 to 7% larger than all-electron PySCF's, by up to 0.6 eV, and some metals' were off by as large a share or more. A small shift whose initial- and final-state parts nearly cancel can be off by a larger one. A member with unlike atoms of an element gives the sort that its note names. Unless the quantity names an element, that atom can be of another element from one member to the next, as the one that binds comes first. Outside metals each face has its own zero, its vacuum level, so a change of binding energy between faces includes that of their potentials, and spectra wouldn't show it as it stands. Members can differ in their site and coverage, and their own records have the known errors."], "members": [{"member": "AlMe3", "note": "1s of C in AlMe3, bonded to 3 H and Al; its sort is unchecked against measurements", "r²SCAN": 287.02, "HSE06": 287.02, "PBEsol": 287.07}, {"member": "AlMe2Cl", "note": "1s of C in AlMe2Cl, bonded to 3 H and Al; its sort is unchecked against measurements", "r²SCAN": 287.07, "HSE06": 287.1, "PBEsol": 287.15}], "agreement": {"margin": 0.1, "all methods": {"on_each_member's_sign": {"agree": 2, "disagree": 0}, "on_each_pair's_order": {"agree": 0, "disagree": 0, "too_close_to_tell": 1}}, "HSE06 against r²SCAN": {"on_each_member's_sign": {"agree": 2, "disagree": 0}, "on_each_pair's_order": {"agree": 0, "disagree": 0, "too_close_to_tell": 1}, "mean_difference": 0.015, "mean_absolute_difference_as_percent_of_the_mean_size": 0.0, "mean_absolute_difference_in_changes_between_members_as_percent_of_their_mean_size": null}, "PBEsol against r²SCAN": {"on_each_member's_sign": {"agree": 2, "disagree": 0}, "on_each_pair's_order": {"agree": 0, "disagree": 0, "too_close_to_tell": 1}, "mean_difference": 0.065, "mean_absolute_difference_as_percent_of_the_mean_size": 0.0, "mean_absolute_difference_in_changes_between_members_as_percent_of_their_mean_size": null}}}, {"quantity": "shift from the substrate's own line, of a surface atom that the species has changed, in eV", "methods_and_checks": ["Plane-wave PAW DFT in VASP 6.6.1, as the difference of total energies with and without a core hole, corrected on a surface for the hole's periodic images. Each functional takes the same structure, which r²SCAN+rVV10 in our DFT code relaxed, mostly from a learned potential's proposal. Each element's binding energies are tied to one measured line, so the functionals' agreement on their size shows little, and it's their changes between members that test them. The runs have a frozen core, and on our test molecules r²SCAN's 2p shifts of Al, Si, P and S were on average 6 to 7% larger than all-electron PySCF's, by up to 0.6 eV, and some metals' were off by as large a share or more. A small shift whose initial- and final-state parts nearly cancel can be off by a larger one. A member with unlike atoms of an element gives the sort that its note names. Unless the quantity names an element, that atom can be of another element from one member to the next, as the one that binds comes first. Outside metals each face has its own zero, its vacuum level, so a change of binding energy between faces includes that of their potentials, and spectra wouldn't show it as it stands. Members can differ in their site and coverage, and their own records have the known errors."], "members": [{"member": "AlMe3", "note": "1s of surface N bonded to 2 H and Si, and to Al of the species; its sort is unchecked against measurements", "r²SCAN": 2.28, "HSE06": 2.26, "PBEsol": 2.06}, {"member": "AlMe2Cl", "note": "1s of surface N bonded to H and 2 Si, and to Al of the species; its sort is unchecked against measurements", "r²SCAN": 1.2, "HSE06": 1.21, "PBEsol": 1.09}, {"member": "AlCl3", "note": "1s of surface N bonded to H and 2 Si, and to Al of the species; its sort is unchecked against measurements", "r²SCAN": 1.43, "HSE06": 1.46, "PBEsol": 1.32}], "agreement": {"margin": 0.1, "all methods": {"on_each_member's_sign": {"agree": 3, "disagree": 0}, "on_each_pair's_order": {"agree": 3, "disagree": 0}}, "HSE06 against r²SCAN": {"on_each_member's_sign": {"agree": 3, "disagree": 0}, "on_each_pair's_order": {"agree": 3, "disagree": 0}, "mean_difference": 0.00667, "mean_absolute_difference_as_percent_of_the_mean_size": 1.2, "mean_absolute_difference_in_changes_between_members_as_percent_of_their_mean_size": 4.6}, "PBEsol against r²SCAN": {"on_each_member's_sign": {"agree": 3, "disagree": 0}, "on_each_pair's_order": {"agree": 3, "disagree": 0}, "mean_difference": -0.147, "mean_absolute_difference_as_percent_of_the_mean_size": 9.0, "mean_absolute_difference_in_changes_between_members_as_percent_of_their_mean_size": 10.2}}}, {"quantity": "Cl 2p3/2 binding energy from the clean face's vacuum level, in eV", "methods_and_checks": ["Plane-wave PAW DFT in VASP 6.6.1, as the difference of total energies with and without a core hole, corrected on a surface for the hole's periodic images. Each functional takes the same structure, which r²SCAN+rVV10 in our DFT code relaxed, mostly from a learned potential's proposal. Each element's binding energies are tied to one measured line, so the functionals' agreement on their size shows little, and it's their changes between members that test them. The runs have a frozen core, and on our test molecules r²SCAN's 2p shifts of Al, Si, P and S were on average 6 to 7% larger than all-electron PySCF's, by up to 0.6 eV, and some metals' were off by as large a share or more. A small shift whose initial- and final-state parts nearly cancel can be off by a larger one. A member with unlike atoms of an element gives the sort that its note names. Unless the quantity names an element, that atom can be of another element from one member to the next, as the one that binds comes first. Outside metals each face has its own zero, its vacuum level, so a change of binding energy between faces includes that of their potentials, and spectra wouldn't show it as it stands. Members can differ in their site and coverage, and their own records have the known errors."], "members": [{"member": "AlMe2Cl", "note": "2p3/2 of Cl in AlMe2Cl, bonded to Al; its sort is unchecked against measurements", "r²SCAN": 202.74, "HSE06": 202.7, "PBEsol": 202.76}, {"member": "AlCl3", "note": "2p3/2 of Cl in AlCl3, bonded to Al; its sort is unchecked against measurements", "r²SCAN": 203.01, "HSE06": 202.98, "PBEsol": 203.03}], "agreement": {"margin": 0.1, "all methods": {"on_each_member's_sign": {"agree": 2, "disagree": 0}, "on_each_pair's_order": {"agree": 1, "disagree": 0}}, "HSE06 against r²SCAN": {"on_each_member's_sign": {"agree": 2, "disagree": 0}, "on_each_pair's_order": {"agree": 1, "disagree": 0}, "mean_difference": -0.035, "mean_absolute_difference_as_percent_of_the_mean_size": 0.0, "mean_absolute_difference_in_changes_between_members_as_percent_of_their_mean_size": 3.7}, "PBEsol against r²SCAN": {"on_each_member's_sign": {"agree": 2, "disagree": 0}, "on_each_pair's_order": {"agree": 1, "disagree": 0}, "mean_difference": 0.02, "mean_absolute_difference_as_percent_of_the_mean_size": 0.0, "mean_absolute_difference_in_changes_between_members_as_percent_of_their_mean_size": 0.0}}}]}